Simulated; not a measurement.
{"formula": "Ca4ZnO5", "space_group": "I4", "property": "Seebeck coefficient against doping and temperature", "of": {"carriers": "electrons"}, "method": {"name": "Boltzmann equation at a constant relaxation time, on HSE06's bands with spin–orbit coupling, as our own script fitted them to its levels and r²SCAN's", "program": "The DFT code and BoltzTraP2 26.3.1", "known_error": "In our only tests with gaps over 1 eV in r²SCAN, on three oxides and TiCoSb, whose gaps reach 2.2 eV, it fell short of all 14 measured coefficients, typically by a third."}, "notes": ["BoltzTraP2 interpolated the bands from 252 k-points that symmetry leaves distinct, and misses further points near the edges by about 1 meV.", "Each mass is that of one parabolic band with as many electrons and the same conductivity or Seebeck coefficient.", "The values without an axis are for grains of all orientations side by side.", "While one sign of carrier conducts, the coefficient depends on how the relaxation time changes with energy, and not on its length. The second set of values has scattering in proportion to the density of states, which in doped crystals missed measurements by more, nearly always falling short, and sometimes had the wrong sign.", "The highest power factor is sought among the dopings of 10¹⁷ to 10²¹ per cm³ that give the coefficient the carriers' own sign, and leave the Fermi level within 0.5 eV of the gap.", "Doping only moves the Fermi level in the static crystal's bands, which is crude at 10²¹ per cm³. Phonon drag and polarons are left out, and whether the crystal can be so doped or so heated isn't calculated.", "The remaining notes are on the crystal's structure and ground state.", "The gap in r²SCAN is typically 20 to 30% too narrow, by our tests."], "caution": "Some of these results are doubtful; see the notes after them.", "values": {"net_doping_per_cm3": [1e+18, 1e+19, 1e+20, 1e+21], "seebeck_coefficient_microvolt_per_K": {"300 K": [-381, -193, -59, null], "600 K": [-472, -277, -110, null], "900 K": [-526, -330, -150, null]}, "seebeck_coefficient_with_scattering_by_density_of_states_microvolt_per_K": {"300 K": [-331, -150, -35, null], "600 K": [-421, -228, -71, null], "900 K": [-473, -277, -103, null]}, "seebeck_coefficient_by_axis_microvolt_per_K": {"a": {"300 K": [-381, -192, -58, null], "600 K": [-471, -276, -108, null], "900 K": [-524, -328, -148, null]}, "c": {"300 K": [-382, -194, -60, null], "600 K": [-474, -279, -112, null], "900 K": [-529, -333, -154, null]}}, "conductivity_over_relaxation_time_1e18_per_ohm_m_s": {"300 K": [0.066, 0.65, 6.1, null], "600 K": [0.063, 0.63, 5.9, null], "900 K": [0.06, 0.6, 5.7, null]}, "conductivity_over_relaxation_time_by_axis_1e18_per_ohm_m_s": {"a": {"300 K": [0.067, 0.66, 6.1, null], "600 K": [0.064, 0.63, 5.9, null], "900 K": [0.06, 0.6, 5.7, null]}, "c": {"300 K": [0.064, 0.64, 6.0, null], "600 K": [0.062, 0.62, 5.9, null], "900 K": [0.06, 0.6, 5.8, null]}}, "fermi_level_above_the_conduction_band_bottom_eV": {"300 K": [-0.05, 0.02, 0.18, null], "600 K": [-0.15, -0.03, 0.16, null], "900 K": [-0.28, -0.1, 0.14, null]}, "conductivity_mass_in_electron_masses": {"300 K": [0.43, 0.43, 0.47, null], "600 K": [0.45, 0.45, 0.48, null], "900 K": [0.47, 0.47, 0.49, null]}, "seebeck_mass_in_electron_masses": {"300 K": [0.42, 0.42, 0.43, null], "600 K": [0.42, 0.42, 0.43, null], "900 K": [0.43, 0.43, 0.44, null]}, "highest_power_factor_over_relaxation_time_1e10_W_per_m_K2_s": {"300 K": 2.6, "600 K": 7.3, "900 K": 13}, "doping_at_that_power_factor_per_cm3": {"300 K": 2e+19, "600 K": 7e+19, "900 K": 1e+20}, "seebeck_coefficient_at_that_power_factor_microvolt_per_K": {"300 K": -130, "600 K": -135, "900 K": -137}, "gap_of_these_bands_eV": 4.87}, "structure": {"cell": {"a": 7.385, "c": 4.776}, "sites": [["Ca", "8c", 0.1011, 0.2965, 0], ["Zn", "2a", 0, 0, 0.4659], ["O", "2a", 0, 0, 0.0358], ["O", "8c", 0.0942, 0.2891, 0.5036]], "relaxed_in": "r²SCAN", "starting_structure": "a calculated one from the Alexandria database"}, "ground_state": {"method": "r²SCAN", "program": "dft", "energy_above_hull_meV_per_atom": 61, "magnetic_order": "none"}, "notes_on_the_results": {"notes": ["The bands are r²SCAN's, corrected by a fit to HSE06's own levels at 43 k-points. Near the edges the fit misses a point that is left out of it by about 3 meV, on average.", "The bands have a gap of 4.87 eV, against a gap of 3.88 eV in r²SCAN with spin–orbit coupling.", "Within 0.3 eV of their bottom, the conduction bands have minima at Γ (one valley).", "A null Seebeck coefficient at one doping is where the Fermi level would lie over 0.5 eV beyond the gap, which wasn't calculated."]}, "run_times": {"this_property": ["r²SCAN+SOC single point with band energies, 4 runs (10 atoms, 81 k-points): from 12 s (bands at 21 k-points) to 46 s (bands at 165 k-points) on 16 vCPUs (AMD EPYC), summing to 89 s.", "r²SCAN+SOC single point with band energies, 2 runs (10 atoms, 81 k-points): 17 s (bands at 3 k-points) and 20 s (bands at 9 k-points) on 4 vCPUs (AMD EPYC).", "Gaussian-process model of a hybrid's correction to the bands, 3 runs: 2 to 3 s each on 4 vCPUs (AMD EPYC), summing to 7 s.", "HSE06+SOC single point with band energies, 2 runs (10 atoms, 45 k-points, light settings): 70 s (bands at 15 k-points) and 97 s (bands at 19 k-points) on 16 vCPUs (AMD EPYC).", "BoltzTraP2, band interpolation and Boltzmann transport (10 atoms, 24 bands, 252 irreducible k-points): 11 s on 4 vCPUs (AMD EPYC).", "BoltzTraP2, band interpolation and search for valleys (10 atoms, 24 bands, 252 irreducible k-points): 5 s on 4 vCPUs (AMD EPYC).", "Together these used 72 vCPU-minutes."]}}